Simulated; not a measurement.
{"step": "IrCl(CO)* → IrCl* + CO*", "covered_by": "I*, 5 in the cell, or 4.9 a nm²", "face": "IrAl(110)", "about": "Part of a network of reactions for the thermal atomic layer deposition of IrAl on itself. The slab was cut from the crystal at rev-vdW-DF2's lattice (a = 3.006 Å), and is 6.5 Å thick, with its lowest 50% of atoms held and Al and Ir outermost. In rev-vdW-DF2 it had the lowest surface energy, by only 1 to 3%, of 8 endings of 5 low-index faces that aren't polar, each in its smallest cell, at chemical potentials midway between those of the film's equilibria with its two neighbouring solids. In rev-vdW-DF2's tests of this slab with Cl, CO and an adatom, a finer k-mesh than the energies' moved an energy of adsorption by up to 0.04 eV (2.2%), a wider cell (where the site was the same) by 0.02 eV (1.0%), and more held layers by 0.08 eV (4.1%), where the percentages are of those energies' mean size.", "method": "Plane-wave PAW DFT in our DFT code. rev-vdW-DF2 made the structures and vibrations, from starts that learned potentials proposed, and r²SCAN+rVV10, optB88-vdW and RPBE are single points on those structures. optB88-vdW is close kin to rev-vdW-DF2, so their agreement shows little. RPBE has no dispersion, so it binds large fragments too weakly, to the slab and to each other. A star marks what is adsorbed. Energies are electronic, with no zero-point energy unless they say so. PET-MAD ran with D3 dispersion. The slab is Al32Ir32, with its lowest 32 atoms held, in a cell of 1.02 nm² by 25 Å, with a dipole correction. Its k-mesh is 2×2 shifted for structures and 3×3 for energies, which are extrapolated from a Gaussian smearing of 0.2 eV. Each energy had a search for lower electronic states. rev-vdW-DF2's also tested for a magnet, and the other methods have spin only where it found one. In a bond or a structure the slab's atoms are marked (s) and the layer's (l), and z is from the slab's highest atom under the layer alone. Atoms count as bonded within 1.22 times the sum of their covalent radii plus 0.1 Å, and hollows of different stacking aren't told apart. Wavenumbers are with the slab held still, so by the reduced mass the stretch of a bond to one of its atoms is too low, by up to about half where that atom is much the lighter. The layer is held still too, so the stretch of a heavy atom's bond to one of its light atoms can be several times too low. The layer's copies are spectators, and whatever the equation names is added to them. Every structure has that same count, which stay whole on the slab but are arranged anew, and its energy is taken against the layer alone, as its own search arranged it, which needn't be the lowest way. What is added can squeeze the spectators into the rest of a small cell, which can cost more than on a wide face at this coverage. Only a metal atom that is added, bare or in a complex, may bond to spectators, and not if one of its ligands is their like. Any other bond to one counts as another species, and so as another step. Whether such a layer would form, or last at a process's temperature, isn't tested here. Each reactant and product is at its lowest found, in a cell of its own with the whole layer.", "the_layer_alone_in_rev-vdW-DF2": {"copies_by_their_bonds": {"I to 1 Al and 2 Ir": 3, "I to 1 Al and 1 Ir": 2}}, "search": "The learned potential PET-MAD began 18 scans and 40 guesses with the bonds half made, tried tops in 64 further arrangements of the spectators, and refined the lowest. DFT tried 4 of its lowest paths, and a lower one may exist. Moves between sites, of the spectators too, are taken to be faster than the step.", "known_errors": ["Against 15 barriers of small molecules on Ru, Rh, Ir and NiAl, derived from measurements (three are those of functionals that match molecular beams, one of them RPBE), the mean absolute error was 0.41 eV (46% of the mean size) in rev-vdW-DF2, 0.50 (55%) in r²SCAN+rVV10, 0.35 (39%) in optB88-vdW and 0.16 (18%) in RPBE. On average rev-vdW-DF2 put the 7 from the gas 0.56 eV (77%) too low, the 5 splittings on the surface 0.29 eV (31%) too low and the 3 recombinations 0.28 eV (22%) too high. In rev-vdW-DF2, 29 differences between them of over 0.2 eV (0.87 on average) were 58% off, and 86% had the right sign. So rev-vdW-DF2 missed our pass mark (0.2 eV and 25%, with differences under 50% off and 85% right in sign). RPBE met it. Trends between faces are barely tested. No measured case had a halogen, a precursor or a large ligand, or was on Mo or a silicide.", "In all 26 whole reactions that were checked against tabulated enthalpies (of metal halides, carbonyls and RuO₄), all four methods put the way from the gaseous precursor to the film too far uphill, by a mean 1.6 to 1.9 eV a molecule (47% to 57% of the mean size). Their spread doesn't show this error, and how it's shared among the steps is unknown.", "That check is of clean faces. Among spectators only two values were checked, water's binding among O on Ru and CO's barrier to burning among O on Rh (with 0.44 of a layer, against the measured 0.5), and the mean absolute error was 0.18 eV (20% of the mean size) in rev-vdW-DF2, 0.33 (37%) in r²SCAN+rVV10, 0.18 (21%) in optB88-vdW and 0.27 (30%) in RPBE. These are too few for a pass.", "A lower arrangement may exist. A fragment that is no step's reactant has seldom had such a start.", "Of 161 random states and tops on covered faces, a search twice as long from another seed found one lower by over 0.1 eV for 29 (18%), by 1.12 eV at most, and only a higher one for 25. It found one for 1 of the 2 that had none.", "In 14 random cases with no spin in the narrower cells, VASP's r²SCAN+rVV10 gave the saddles' heights over their two ends within 0.008 eV of this program's on average (1.0% of their mean size), and 0.04 eV at worst."], "outcome": "The top is a saddle that was converged on DFT's forces, with a negative curvature along its mode. DFT relaxations from its two sides gave the structures before and after it. Those could stop at 0.05 eV/Å, so either may be a shelf and no true minimum.", "top_above_the_reactants_eV": {"covered": {"r²SCAN+rVV10": 1.85, "optB88-vdW": 1.65, "RPBE": 1.83}, "clean": {"rev-vdW-DF2": 0.98, "r²SCAN+rVV10": 0.96, "optB88-vdW": 1.03, "RPBE": 1.13}}, "top_above_the_products_eV": {"covered": {"r²SCAN+rVV10": 2.21, "optB88-vdW": 1.94}, "clean": {"rev-vdW-DF2": 1.0, "r²SCAN+rVV10": 0.99, "optB88-vdW": 1.05, "RPBE": 1.33}}, "reaction_energy_eV": {"covered": {"rev-vdW-DF2": -0.26, "r²SCAN+rVV10": -0.36, "optB88-vdW": -0.29, "RPBE": -0.16, "range": "0.20 eV, 75% of their mean size (0.10 eV without RPBE)", "signs": "agree"}, "clean": {"rev-vdW-DF2": -0.02, "r²SCAN+rVV10": -0.02, "optB88-vdW": -0.02, "RPBE": -0.2}}, "rise_of_the_top_from_the_clean_face_eV": {"r²SCAN+rVV10": 1.41, "optB88-vdW": 1.05, "RPBE": 1.46, "signs": "agree"}, "rates": {"about": "By transition-state theory, at kT/h over the highest in free energy of the top and the two sides, with no tunnelling, diffusion or count of equivalent paths. Where two fragments meet, a constant is per site, and is to be multiplied by both coverages. The adsorbate's atoms vibrate harmonically on a rigid slab, with imaginary modes and those under 50 cm⁻¹ raised to that, which understates the entropy of what is loosely bound. They leave out the layer's own vibrations and the entropy of its arrangements.", "°C": [200, 300, 400], "forward": {"rev-vdW-DF2_zero_point_change_to_the_top_eV": -0.04, "rev-vdW-DF2_prefactor_over_the_top_at_300_°C_per_s": "9.6e+12", "log10_rate_constant_per_s": {"rev-vdW-DF2": [-5.1, -1.9, 0.3], "r²SCAN+rVV10": [-6.4, -3.0, -0.6], "optB88-vdW": [-4.3, -1.2, 0.9], "RPBE": [-6.1, -2.8, -0.4], "range": [2.1, 1.8, 1.5], "range_without_RPBE": [2.1, 1.8, 1.5]}}, "backward": {"rev-vdW-DF2_zero_point_change_to_the_top_eV": -0.04, "rev-vdW-DF2_prefactor_over_the_top_at_300_°C_per_s": "8.8e+12", "log10_rate_constant_per_s": {"rev-vdW-DF2": [-7.9, -4.2, -1.6], "r²SCAN+rVV10": [-10.2, -6.1, -3.3], "optB88-vdW": [-7.4, -3.8, -1.2], "RPBE": [-7.8, -4.1, -1.6], "range": [2.8, 2.3, 2.1], "range_without_RPBE": [2.8, 2.3, 2.1]}}}, "in_rev-vdW-DF2": {"apart": {"IrCl(CO)*": "Ir to 2 Al and 2 Ir; C to 1 Ir; Ir to a spectator's I", "IrCl*": "Ir to 2 Al and 2 Ir; Cl to 1 Ir; Ir to a spectator's I", "CO*": "C to 1 Ir"}, "along_the_path": {"before": {"eV_against_the_top_on_the_structures_mesh": -1.6, "parting_Ir1–C2_Å": 2.01, "bonded": "Ir to 2 Al and 2 Ir; C to 1 Ir; Ir to a spectator's I"}, "top": {"eV_against_the_top_on_the_structures_mesh": 0.0, "parting_Ir1–C2_Å": 3.67, "bonded": "Ir to 2 Al and 2 Ir; C to 1 Al; Ir to a spectator's I"}, "after": {"eV_against_the_top_on_the_structures_mesh": -0.17, "parting_Ir1–C2_Å": 4.16, "bonded": "Ir to 2 Al and 2 Ir; C to 1 Al; Ir to a spectator's I"}}, "at_the_top": {"bonds_to_the_slab_Å": {"Ir1–Al(s)": [2.35, 2.4], "Ir1–Ir(s)": [2.69, 2.8], "C2–Al(s)": [2.02]}, "own_bonds_Å": {"C2–O3": 1.16, "Ir1–Cl4": 2.27}, "bader_charge_e": -1.63, "bader_charges_e": {"Ir1": -0.78, "C2": 0.63, "O3": -1.06, "Cl4": -0.41}, "work_function_eV": {"the_layer_alone": 4.8, "with_it": 5.3}, "wavenumbers_cm-1": "146i 57 102 112 118 131 144 241 314 324 338 1914", "to_the_nearest_spectators_Å": ["Ir1–I(l) 2.70", "C2–I(l) 3.41", "Ir1–I(l) 3.94"], "structure_Å": "Ir1 0.00 0.00 1.60; C2 2.37 -2.81 1.71; O3 2.35 -2.67 2.85; Cl4 1.05 -0.26 3.59; Al(s) 0.90 1.36 -0.09; Al(s) -1.06 -1.43 -0.01; Ir(s) 1.62 -1.24 -0.16; Ir(s) -1.81 1.17 -0.19; Al(s) 2.52 -3.70 -0.10; I(l) -2.16 1.36 2.50; I(l) 5.66 -2.00 2.08; I(l) -1.06 -3.73 2.33"}}, "run_times": ["a search for a fragment's layers with the learned potential PET-MAD (74 atoms): 1,020 s on 16 vCPUs (AMD EPYC).", "anneals by molecular dynamics, and relaxations with a learned potential, and not DFT (69 atoms): 111 s on one shared H100.", "relaxations with a learned potential, and not DFT (69 atoms): 1 s on one shared H100.", "rev-vdW-DF2 relaxation of a slab in our DFT code, 5 runs (69 atoms): 52 to 125 s each on 16 vCPUs (AMD EPYC).", "rev-vdW-DF2 single point on a slab in our DFT code, with a search for lower electronic states, 4 runs (69 to 73 atoms): 26 to 373 s each on 16 vCPUs (AMD EPYC, Intel Xeon).", "a search for a fragment's poses with the learned potential PET-MAD (68 atoms): 283 s on 16 vCPUs (Intel Xeon).", "a search for a step's saddles with the learned potential PET-MAD, 2 runs (68 to 73 atoms): 513 to 730 s each on 16 vCPUs (AMD EPYC).", "a search for a fragment's poses among spectators with the learned potential PET-MAD (73 atoms): 255 s on 16 vCPUs (Intel Xeon).", "rev-vdW-DF2 search for a saddle and its ends in our DFT code, with the learned potential PET-MAD choosing the steps (73 atoms): 1,733 s on 16 vCPUs (AMD EPYC).", "r²SCAN+rVV10 single point on a slab in our DFT code, with a search for lower electronic states, 2 runs (69 to 73 atoms): 95 to 173 s each on 16 vCPUs (AMD EPYC, Intel Xeon).", "optB88-vdW single point on a slab in our DFT code, with a search for lower electronic states, 2 runs (69 to 73 atoms): 63 to 70 s each on 16 vCPUs (AMD EPYC, Intel Xeon).", "RPBE single point on a slab in our DFT code, with a search for lower electronic states, 2 runs (69 to 73 atoms): 26 to 87 s each on 16 vCPUs (AMD EPYC, Intel Xeon).", "rev-vdW-DF2 force constants of an adsorbate by finite differences in our DFT code (73 atoms): 265 s on 16 vCPUs (AMD EPYC)."]}